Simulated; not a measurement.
{"formula": "GaCrF3", "space_group": "P-1", "property": "a calculation that gave no result", "of": {"calculation": "the peeling of one layer"}, "method": {"name": "the peeling of one layer, for the crystal as relaxed in r²SCAN+U+rVV10 (U = 1 eV on Cr)", "program": "The DFT code for the ground state"}, "notes": ["Those differ slightly, which adds to the error of any difference between the runs, and can by itself fail a check.", "The remaining notes are on the crystal's structure and ground state.", "In our tests on five chlorides and bromides, the gap in r²SCAN with a U was up to 1.5 eV too narrow. We have tested no fluoride, whose gap may be several eV too narrow.", "r²SCAN+U+rVV10 can choose the wrong magnetic order, or give one to a crystal that really has none."], "caution": "The crystal's structure or ground state is in some doubt; see the notes after the results.", "structure": {"cell": {"a": 4.451, "b": 5.165, "c": 7.376, "alpha": 97.05, "beta": 103.78, "gamma": 111.83}, "sites": [["Ga", "2i", 0.1889, 0.1917, 0.3938], ["Cr", "2i", 0.3332, 0.6957, 0.0425], ["F", "2i", 0.2995, 0.8808, 0.2783], ["F", "2i", 0.1637, 0.9183, 0.883], ["F", "2i", 0.543, 0.465, 0.1711]], "relaxed_in": "r²SCAN+U+rVV10 (U = 1 eV on Cr)", "starting_structure": "a calculated one from the Alexandria database"}, "ground_state": {"method": "r²SCAN+U+rVV10", "program": "dft", "energy_above_hull_meV_per_atom": 210, "magnetic_order": "antiferromagnetic"}, "notes_on_the_results": {"notes": ["One of the crystal's layers was to be taken out into vacuum, but the free layer's band gap or moments differ so much from the crystal's that its magnetic electrons may have settled in another state, so the two energies aren't compared.", "The remaining notes are on the crystal's structure and ground state.", "The crystal's relaxation moved far from the starting structure."]}, "run_times": {"this_calculation": ["r²SCAN+U+rVV10 single point, 2 runs (10 atoms, spin-polarised): 9 s (25 k-points, cell with vacuum) and 14 s (100 k-points) on 16 vCPUs (AMD EPYC).", "r²SCAN+U+rVV10 single point (10 atoms, 25 k-points, spin-polarised, cell with vacuum): 49 s on 16 vCPUs (AMD EPYC).", "Together these used 19 vCPU-minutes."]}}